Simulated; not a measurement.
{"formula": "Ba2La2Cu2Ti2O11", "space_group": "P4/mmm", "property": "relaxed structure and formation energy", "method": {"name": "r²SCAN+U (U = 3 eV on Cu and 1.4 eV on Ti)", "program": "dft", "known_error": "On oxides, oxysalts and halides of mono- and divalent Cu in our tests, each left out of the fit of its elements' energies, it missed measured formation enthalpies by 0.02 eV per atom on average. Its competing phases and elements may have used one too. Put on one zero, their energies agreed within 0.13 meV per atom in nine of ten, but about one magnetic run in fifty ended in another state."}, "notes": ["A learned potential took the relaxation's first steps, and DFT finished it. No distortion of lower symmetry was looked for, except any that an order of spins or orbitals brings, so the crystal may be unstable against one.", "The hull is built from a list of measured and predicted phases of these elements, in the same method. Most of those were relaxed by a learned potential and then loosely by DFT, which in a few left the potential's cell as it was.", "The energies of the metals with a U, and of O₂, F₂ and Cl₂, each have a shift that is fitted to measured formation enthalpies.", "A label such as La1 counts that element's sites, in the structure's order.", "The formation energy is relative to bcc Ba, double hcp La, Cu's fitted energy, Ti's fitted energy and O₂'s fitted energy.", "Our list of phases has no other structure of this formula, so none was compared.", "The relaxed crystal is itself among the listed phases, one from the Materials Project.", "Its gap is called direct or indirect in the zone of the magnetic cell, which is twice as large as the crystal's primitive cell and folds its bands.", "In our tests on ten oxides and oxychlorides of divalent Cu, the gap in r²SCAN with a U missed measured ones by 0.4 eV on average, and was from 1.0 too narrow to 0.4 too wide.", "r²SCAN+U can choose the wrong magnetic order, or give one to a crystal that really has none."], "caution": "Some of these results are doubtful; see the notes after them.", "structure": {"cell": {"a": 3.934, "c": 15.902}, "sites": [["Ba", "2g", 0, 0, 0.2662], ["La", "1a", 0, 0, 0], ["La", "1b", 0, 0, 0.5], ["Cu", "2h", 0.5, 0.5, 0.3883], ["Ti", "2h", 0.5, 0.5, 0.1272], ["O", "1c", 0.5, 0.5, 0], ["O", "2h", 0.5, 0.5, 0.2429], ["O", "4i", 0, 0.5, 0.115], ["O", "4i", 0, 0.5, 0.4008]], "relaxed_in": "r²SCAN+U (U = 3 eV on Cu and 1.4 eV on Ti)", "before_relaxation": {"source": "a calculated one from the Materials Project", "space_group": "P4/mmm", "cell": {"a": 3.961, "c": 16.024}, "sites": [["Ba", "2g", 0, 0, 0.2656], ["La", "1a", 0, 0, 0], ["La", "1b", 0, 0, 0.5], ["Cu", "2h", 0.5, 0.5, 0.3891], ["Ti", "2h", 0.5, 0.5, 0.1269], ["O", "1c", 0.5, 0.5, 0], ["O", "2h", 0.5, 0.5, 0.2431], ["O", "4i", 0, 0.5, 0.1148], ["O", "4i", 0, 0.5, 0.4014]]}}, "values": {"formation_energy_eV_per_atom": -2.986, "energy_above_hull_meV_per_atom": 0, "band_gap_eV": 1.16, "gap_is_direct": false, "least_direct_gap_eV": 1.7, "density_g_per_cm3": 6.42, "volume_Å3_per_atom": 12.95, "magnetic_order": "antiferromagnetic", "kind_of_order_is_decided_in_this_method": true, "net_moment_μB_per_formula_unit": 0.0, "dimensions_of_bonding": 3, "is_polar": false, "nearest_neighbours_Å": {"Ti–O": 1.84, "Cu–O": 1.98, "La–O": 2.52, "Ba–O": 2.81}, "neighbours": {"Ba": "12 O (4 at 2.81, 4 at 2.91 and 4 at 3.11 Å) [BaO₁₂ cuboctahedron]", "La1": "12 O (8 at 2.69 and 4 at 2.78 Å) [LaO₁₂ cuboctahedron]", "La2": "8 O at 2.52 Å [LaO₈ cube]", "Cu": "5 O (4 at 1.98 and 1 at 2.31 Å) [CuO₅ square pyramid]", "Ti": "6 O (1 at 1.84, 4 at 1.98 and 1 at 2.02 Å) [TiO₆ octahedron, angles 84 to 96°]", "O1": "2 Ti at 2.02 Å (180° apart) and 4 La at 2.78 Å", "O2": "1 Ti at 1.84 Å, 1 Cu at 2.31 Å (Ti–O–Cu 180°) and 4 Ba at 2.81 Å", "O3": "2 Ti at 1.98 Å (169° apart), 2 La at 2.69 Å and 2 Ba at 3.11 Å", "O4": "2 Cu at 1.98 Å (168° apart), 2 La at 2.52 Å and 2 Ba at 2.91 Å"}, "shortest_distances_of_other_pairs_Å": {"La–Cu": 3.3, "Ba–Cu": 3.39, "La–Ti": 3.44, "Cu–Cu": 3.55, "Ba–Ti": 3.55, "Ba–La": 3.72, "Ba–Ba": 3.93, "La–La": 3.93, "Ti–Ti": 3.93}, "lowest_mixture_of_other_formulas": [{"formula": "BaTiO3", "space_group": "R3m", "share_of_atoms": 0.526, "formation_energy_eV_per_atom": -3.412, "structure_is_from": "the Materials Project"}, {"formula": "La2CuO4", "space_group": "I4/mmm", "share_of_atoms": 0.368, "formation_energy_eV_per_atom": -2.946, "structure_is_from": "the Materials Project"}, {"formula": "CuO", "space_group": "C2/c", "share_of_atoms": 0.105, "formation_energy_eV_per_atom": -0.813, "structure_is_from": "the Materials Project"}], "energy_above_that_mixture_meV_per_atom": -20}, "notes_on_the_results": {"notes": ["Occupations of the d shells' natural orbitals, out of 1 for each spin, with U = 3 eV on Cu and 1.4 eV on Ti: Cu, majority 1.00 × 3, 0.98, 0.97 and minority 1.00 × 3, 0.97, 0.43; Ti, 0.30, 0.28, 0.19 × 2, 0.16 in both spins.", "The electrons with a U may settle in several states, and this is the lowest that a search found in this cell."]}, "run_times": {"relaxation_and_ground_state": ["r²SCAN+U single point, 9 runs: from 15 s (19 atoms, 32 k-points, spin-polarised) to 2.7 min (19 atoms, 144 k-points, spin-polarised, light settings) on 4 vCPUs (AMD EPYC), summing to 8.9 min.", "r²SCAN+U single point, 9 runs (spin-polarised): from 18 s to 1.8 min (both of those: 38 atoms, 72 k-points, light settings) on 16 vCPUs (AMD EPYC), summing to 4.9 min.", "r²SCAN+U search for the lowest filling of the orbitals, 2 runs (spin-polarised, light settings): 25 s (38 atoms, 9 k-points) and 1.7 min (19 atoms, 16 k-points) on 4 vCPUs (AMD EPYC).", "r²SCAN+U relaxation, 2 runs (spin-polarised): 47 s (38 atoms, 100 k-points, 6 steps) and 49 s (19 atoms, 196 k-points, 10 steps) on 16 vCPUs (AMD EPYC).", "r²SCAN+U single point with band energies, 2 runs (38 atoms, 100 k-points, spin-polarised): 29 s (bands at 19 k-points) and 47 s (bands at 30 k-points) on 16 vCPUs (AMD EPYC).", "Together these used 2.8 vCPU-hours."]}}